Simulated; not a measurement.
{"formula": "CaZnTi2O6", "space_group": "C2/c", "property": "large polarons", "method": {"name": "r²SCAN, by Fröhlich's model and Feynman's solution of it, from the band masses, the Born charges and the vibrations at Γ", "program": "dft", "known_error": "In our tests on six simple semiconductors and halides, the electrons' coupling lay within 20% of the value that follows from measurements in five (listed by Devreese, arXiv:cond-mat/0004497) and was half of it in CuCl (whose measured phonon we took from memory), and holes, edges of d or f bands and compounds of Pb, Bi or Po weren't tested."}, "notes": ["Masses are in electron masses, at the polar phonons' energy from each band edge, and α is the Fröhlich coupling. The model leaves out short-range forces, which can trap a carrier whatever its α.", "Here k is in the reciprocal vectors of the cell that is given.", "The remaining notes are on the crystal's structure and ground state.", "In a wide-gap oxide of Ti, V, Nb, Ta, Mo or W, the gap in r²SCAN is typically 0 to 15% below the measured edge of absorption, by our tests."], "caution": "Some of these results are doubtful; see the notes after them.", "structure": {"cell": {"a": 9.318, "b": 10.58, "c": 6.095, "beta": 114.59}, "sites": [["Ca", "4e", 0, 0.1013, 0.25], ["Zn", "4e", 0, 0.7995, 0.25], ["Ti", "8f", 0.1505, 0.4185, 0.1846], ["O", "8f", 0.1033, 0.2602, 0.0761], ["O", "8f", 0.1161, 0.4509, 0.4613], ["O", "8f", 0.1348, 0.0752, 0.6763]], "relaxed_in": "r²SCAN", "starting_structure": "a calculated one from the Alexandria database"}, "values": {"electron_frohlich_coupling": null, "electron_polaron_binding_meV": null, "electron_polaron_mass_m_e": null, "hole_frohlich_coupling": 4.78, "hole_polaron_binding_meV": 364, "hole_polaron_mass_m_e": null, "mean_longitudinal_polar_phonon_meV": 69}, "ground_state": {"method": "r²SCAN", "program": "dft", "energy_above_hull_meV_per_atom": 58, "magnetic_order": "none"}, "notes_on_the_results": {"notes": ["ε∞ is 3.83 and ε₀ is 12.7, and 1/ε∞ − 1/ε₀, as a mean over directions, is 0.178. The longitudinal polar modes that screen most lie between 28 and 109 meV. One mean stands for them only roughly.", "Electrons, at a point near k = (0.08, 0.87, 0.18): the conductivity mass is 3.1, and α uses ⟨√m⟩² = 4.2. Summed over the polar modes, α is 5.36, and with a mean phonon of 69 meV the length √(ħ/2mω) is 3.6 Å. The polaron is bound by 399 meV, and its mass is 82. With the band's anisotropy, the coupling is taken to add to the polaron's mass as α = 7.79 would in a round band. By direction and band, the masses run from about 1.2 to 18 or more, so one mass stands for them only roughly. The polaron's mass is unsure, since at so strong a coupling it rises steeply with any error in α, and the carrier may trap itself. None of these numbers for the electrons counts as a value, since in r²SCAN another valley at a point near k = (0, 0.12, 0.2), or a flat stretch of the band, lies within 0.05 eV of their edge, and the model leaves that out.", "Holes, at the zone-boundary point k = (0, 1, 0): the conductivity mass is 2.9, and α uses ⟨√m⟩² = 3.6. Summed over the polar modes, α is 4.78, and with a mean phonon of 71 meV the length √(ħ/2mω) is 3.8 Å. The polaron is bound by 364 meV, and its mass is 37. With the band's anisotropy, the coupling is taken to add to the polaron's mass as α = 6.84 would in a round band. By direction and band, the masses run from about 1.2 to 7.7 or more, so one mass stands for them only roughly. The polaron's mass counts as no value, since at so strong a coupling it rises steeply with any error in α, and the carrier may trap itself."]}, "run_times": {"this_property": ["r²SCAN DFPT Γ-point phonons, permittivity and Born charges with their ground state (20 atoms, 36 k-points, further k-points of its own for the field's response): 68 s on 16 vCPUs (Intel Xeon).", "r²SCAN single point with band energies, 2 runs (20 atoms, 36 k-points): 20 s (bands at 105 k-points) and 50 s (bands at 393 k-points) on 16 vCPUs (Intel Xeon).", "r²SCAN single point with band energies, 3 runs (20 atoms, 36 k-points): from 13 s (bands at 1 k-point) to 17 s (bands at 15 k-points) on 4 vCPUs (Intel Xeon), summing to 47 s.", "Together these used 40 vCPU-minutes."]}}